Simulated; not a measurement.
{"series": "Core levels after adsorption of the hydrides of group 16 on bare NiSi(010), in the setting Pnma, whose b is the shortest axis", "what_changes": "the element", "about": "These values are gathered from the members' own records, and the series may have further members that aren't given here. A pair of members is compared in the methods that have both. The methods disagree on it if two put it in opposite orders, each by more than any stated margin, and it's otherwise too close to tell if one is within that margin. Signs are counted likewise. A percentage is null where the mean size is within the margin. Agreement between methods doesn't show that they're right.", "quantities": [{"quantity": "shift of the named atom's line from the free molecule's, in eV", "methods_and_checks": ["Plane-wave PAW DFT in VASP 6.6.1, as the difference of total energies with and without a core hole, corrected on a surface for the hole's periodic images. Each functional takes the same structure, which r²SCAN+rVV10 in our DFT code relaxed, mostly from a learned potential's proposal. Each element's binding energies are tied to one measured line, so the functionals' agreement on their size shows little, and it's their changes between members that test them. The runs have a frozen core, and on our test molecules r²SCAN's 2p shifts of Al, Si, P and S were on average 6 to 7% larger than all-electron PySCF's, by up to 0.6 eV, and some metals' were off by as large a share or more. A small shift whose initial- and final-state parts nearly cancel can be off by a larger one. A member with unlike atoms of an element gives the sort that its note names. Unless the quantity names an element, that atom can be of another element from one member to the next, as the one that binds comes first. Outside metals each face has its own zero, its vacuum level, so a change of binding energy between faces includes that of their potentials, and spectra wouldn't show it as it stands. Members can differ in their site and coverage, and their own records have the known errors."], "members": [{"member": "H2O", "note": "1s of O in H2O, bonded to 2 H, and to Si of the surface; counted from free H2O's O bonded to 2 H; its sort is unchecked against measurements", "r²SCAN": -0.91, "RPBE": -1.21, "PBEsol": -0.99}, {"member": "H2S", "note": "2p3/2 of S in H2S, bonded to 2 H, and to 2 Ni of the surface; counted from free H2S's S bonded to 2 H; its sort is unchecked against measurements", "r²SCAN": -1.1, "RPBE": -1.35, "PBEsol": -1.15}, {"member": "H2Se", "note": "3d5/2 of Se in H2Se, bonded to 2 H, and to Ni of the surface; counted from free H2Se's Se bonded to 2 H; its sort is unchecked against measurements", "r²SCAN": -1.76, "RPBE": -1.94, "PBEsol": -1.78}], "agreement": {"margin": 0.1, "all methods": {"on_each_member's_sign": {"agree": 3, "disagree": 0}, "on_each_pair's_order": {"agree": 3, "disagree": 0}}, "RPBE against r²SCAN": {"on_each_member's_sign": {"agree": 3, "disagree": 0}, "on_each_pair's_order": {"agree": 3, "disagree": 0}, "mean_difference": -0.243, "mean_absolute_difference_as_percent_of_the_mean_size": 19.4, "mean_absolute_difference_in_changes_between_members_as_percent_of_their_mean_size": 14.1}, "PBEsol against r²SCAN": {"on_each_member's_sign": {"agree": 3, "disagree": 0}, "on_each_pair's_order": {"agree": 3, "disagree": 0}, "mean_difference": -0.05, "mean_absolute_difference_as_percent_of_the_mean_size": 4.0, "mean_absolute_difference_in_changes_between_members_as_percent_of_their_mean_size": 7.1}}}, {"quantity": "shift from the substrate's own line, of a surface atom that the species has changed, in eV", "methods_and_checks": ["Plane-wave PAW DFT in VASP 6.6.1, as the difference of total energies with and without a core hole, corrected on a surface for the hole's periodic images. Each functional takes the same structure, which r²SCAN+rVV10 in our DFT code relaxed, mostly from a learned potential's proposal. Each element's binding energies are tied to one measured line, so the functionals' agreement on their size shows little, and it's their changes between members that test them. The runs have a frozen core, and on our test molecules r²SCAN's 2p shifts of Al, Si, P and S were on average 6 to 7% larger than all-electron PySCF's, by up to 0.6 eV, and some metals' were off by as large a share or more. A small shift whose initial- and final-state parts nearly cancel can be off by a larger one. A member with unlike atoms of an element gives the sort that its note names. Unless the quantity names an element, that atom can be of another element from one member to the next, as the one that binds comes first. Outside metals each face has its own zero, its vacuum level, so a change of binding energy between faces includes that of their potentials, and spectra wouldn't show it as it stands. Members can differ in their site and coverage, and their own records have the known errors."], "members": [{"member": "H2O", "note": "2p3/2 of surface Si bonded to 4 Ni and Si, and to O of the species; its sort is unchecked against measurements", "r²SCAN": 0.5, "RPBE": 0.43, "PBEsol": 0.44}, {"member": "H2S", "note": "2p3/2 of surface Ni bonded to 4 Si, and to S of the species; its sort is unchecked against measurements", "r²SCAN": -0.78, "RPBE": -0.74, "PBEsol": -0.73}, {"member": "H2Se", "note": "2p3/2 of surface Ni bonded to 4 Si, and to Se of the species; its sort is unchecked against measurements", "r²SCAN": -0.7, "RPBE": -0.67, "PBEsol": -0.66}], "agreement": {"margin": 0.1, "all methods": {"on_each_member's_sign": {"agree": 3, "disagree": 0}, "on_each_pair's_order": {"agree": 2, "disagree": 0, "too_close_to_tell": 1}}, "RPBE against r²SCAN": {"on_each_member's_sign": {"agree": 3, "disagree": 0}, "on_each_pair's_order": {"agree": 2, "disagree": 0, "too_close_to_tell": 1}, "mean_difference": 0.0, "mean_absolute_difference_as_percent_of_the_mean_size": 7.1, "mean_absolute_difference_in_changes_between_members_as_percent_of_their_mean_size": 8.6}, "PBEsol against r²SCAN": {"on_each_member's_sign": {"agree": 3, "disagree": 0}, "on_each_pair's_order": {"agree": 2, "disagree": 0, "too_close_to_tell": 1}, "mean_difference": 0.01, "mean_absolute_difference_as_percent_of_the_mean_size": 7.6, "mean_absolute_difference_in_changes_between_members_as_percent_of_their_mean_size": 8.6}}}]}